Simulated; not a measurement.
{"formula": "Cs2TcICl5", "space_group": "I4mm", "property": "band gap", "method": {"name": "HSE06, without phonons or spin–orbit coupling", "program": "dft", "known_error": "In our one test on a magnet of a 4d or 5d metal HSE06's gap was about 2 eV wider than the measured one, and in 44 magnetic insulators of 3d metals it missed by 0.7 eV on average."}, "notes": ["Whether the gap is direct is judged in the zone of the magnetic cell, which is twice as large as the crystal's primitive cell and folds its bands.", "Excitations within a partly filled d shell can absorb light far below this gap.", "Spin–orbit coupling, which is left out, may change this gap.", "The remaining notes are on the crystal's structure and ground state.", "r²SCAN+rVV10 can choose the wrong magnetic order, or give one to a crystal that really has none."], "values": {"band_gap_eV": 2.62, "gap_type": "direct", "least_direct_gap_eV": 2.62, "band_gap_with_spin_orbit_eV": null}, "structure": {"cell": {"a": 7.563, "c": 9.93}, "sites": [["Cs", "4b", 0, 0.5, 0], ["Tc", "2a", 0, 0, 0.2494], ["I", "2a", 0, 0, 0.9758], ["Cl", "2a", 0, 0, 0.4894], ["Cl", "8c", 0.2216, 0.2216, 0.2481]], "relaxed_in": "r²SCAN+rVV10", "starting_structure": "a calculated one from the Alexandria database"}, "ground_state": {"method": "r²SCAN+rVV10", "program": "dft", "energy_above_hull_meV_per_atom": 18, "band_gap_eV": 1.82, "band_gap_with_spin_orbit_eV": 1.55, "magnetic_order": "antiferromagnetic"}, "notes_on_the_results": {"notes": ["HSE06 with spin–orbit coupling isn't set up here for magnets. The change that the coupling makes in r²SCAN+rVV10 would leave a gap of 2.36 eV, but what it does to this partly filled shell there needn't hold in HSE06."]}, "run_times": {"this_property": ["HSE06 single point with band energies (18 atoms, 3×3×3 k-mesh, bands at 5 k-points, spin-polarised): 98 s on 16 vCPUs (Intel Xeon)."]}}